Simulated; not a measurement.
{"formula": "Sr3NbN3", "space_group": "P6_3/m", "property": "refractive index and optical absorption", "method": {"name": "r²SCAN by independent particles, moved to HSE06's gap, without excitons, local fields, phonons or spin–orbit coupling", "program": "dft", "known_error": "In our tests on 54 crystals with direct gaps over 1.2 eV, it missed the refractive index measured below the gap by 3% on average, while Abbe numbers were about a quarter too high, and absorption near the edge was often only half the measured."}, "notes": ["The onsets share the error of HSE06's gap. In our tests on 150 semiconductors to which it gave 1 to 4 eV, HSE06 missed the measured gap by 0.3 eV on average, and was up to about 1 eV too narrow in ionic ones.", "Coordinates of k are in the reciprocal axes of the conventional cell."], "caution": "Some of these results are doubtful; see the notes after them.", "values": {"refractive_index_at_long_wavelengths": 2.75, "electronic_permittivity": 7.55, "refractive_index_at_589_nm": 2.32, "refractive_index_at_589_nm_by_polarisation": {"across c": 2.6, "along c": 2.12}, "birefringence_at_long_wavelengths": 0.883, "birefringence_at_589_nm": 0.486, "abbe_number": null, "onset_of_direct_absorption_at_1_per_μm_eV": 1.5, "onset_above_band_gap_eV": 0.07, "onset_of_direct_absorption_at_10_per_μm_eV": 1.52, "direct_absorption_at_589_nm_per_μm": 23, "efficiency_of_an_ideal_solar_cell_0.5_μm_thick_by_direct_absorption_percent": 30.3}, "structure": {"cell": {"a": 7.908, "c": 5.47}, "sites": [["Sr", "6h", 0.3568, 0.1133, 0.25], ["Nb", "2c", "1/3", "2/3", 0.25], ["N", "6h", 0.1317, 0.7386, 0.25]], "relaxed_in": "r²SCAN", "starting_structure": "a calculated one from the Alexandria database"}, "ground_state": {"method": "r²SCAN", "program": "dft", "energy_above_hull_meV_per_atom": 80, "magnetic_order": "none"}, "notes_on_the_results": {"notes": ["Every transition is moved up by 0.31 eV, which makes the least direct gap 1.50 eV, as in HSE06. The band gap in HSE06 is 1.43 eV, and without phonons nothing is absorbed between the two.", "The transition across r²SCAN's least direct gap, at a point near k = (0, 0, 0.46), is allowed: its Kane energy 2|p|²/m is 1.35 eV, as a mean over polarisations (0.00 across c and 4.1 along c). That is summed over the 2 transitions within about 0.03 eV of the lowest.", "Some polarisation reaches 1 per μm at 1.50 eV, and at 1.93 eV all of them do, a spread of 0.43 eV. By axis, it is first reached at 1.93 eV across c and 1.50 eV along c.", "Up to 8 eV, the mean ε₂, smoothed by 0.1 eV, has peaks of 11 at 1.7 eV, 4.5 at 3.2 eV and 5.9 at 5.8 eV.", "Light of 589 nm lies above the direct gap, so the index there is the real part of a complex one, which we haven't tested and which can change fast with the wavelength. The mean index rises by 0.0775 from 656 to 486 nm, for an Abbe number of 16.8, which doesn't count, since the crystal absorbs at or near those wavelengths.", "Sunlight (AM1.5G) offers 31.5 mA/cm² above the band gap of 1.43 eV, of which a film 500 nm thick on a mirror, with no reflection at its front, absorbs 29.0 by direct transitions. With only the radiative loss of a perfect absorber with that gap, a film's efficiency would be 30.3%.", "The remaining notes are on the crystal's structure and ground state.", "At its size, the gap in r²SCAN is typically 20 to 40% too narrow, by our tests, and can be under half the real one."]}, "run_times": {"this_property": ["HSE06 single point with band energies (14 atoms, 80 k-points, bands at 5 k-points): 30 s on 16 vCPUs (AMD EPYC).", "r²SCAN single point with independent-particle optics (14 atoms, 80 k-points, 155 bands, k·p interpolation between the k-points): 47 s on 4 vCPUs (AMD EPYC).", "r²SCAN single point with independent-particle optics (14 atoms, 80 k-points, 1 k-point for the optics, 61 empty bands): 15 s on 4 vCPUs (AMD EPYC).", "Together these used 12 vCPU-minutes."]}}